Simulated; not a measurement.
{"formula": "Ta3Mo", "space_group": "Cmmm", "property": "plasma frequency and Fermi velocity", "method": {"name": "r²SCAN", "program": "The DFT code and BoltzTraP2 26.3.1", "known_error": "In our tests on 28 metals, its plasma frequencies missed the measured ones by 13% in the median and were mostly too high, most of all in the magnets Fe and FeSn, at 1.7 and 2.6 times the measured."}, "notes": ["BoltzTraP2 interpolated the bands from 613 irreducible k-points. The sums over the Fermi surface are at 300 K, without spin–orbit coupling. The plasma frequency is Drude's, unscreened. All electrons are taken to have one mean free path λ, which isn't calculated. Correlations that make electrons heavier are left out."], "structure": {"cell": {"a": 6.586, "b": 12.992, "c": 3.245}, "sites": [["Ta", "4e", 0.25, 0.25, 0], ["Ta", "4g", 0.2358, 0, 0], ["Ta", "4j", 0, 0.379, 0.5], ["Mo", "4j", 0, 0.128, 0.5]], "relaxed_in": "r²SCAN", "starting_structure": "a calculated one from the Alexandria database"}, "values": {"plasma_frequency_eV": 6.92, "rms_fermi_velocity_1e5_m_per_s": 5.8, "resistivity_times_mean_free_path_1e-16_ohm_m2": 6.28, "lowest_plasma_frequency_eV": 6.15, "highest_plasma_frequency_eV": 7.51, "resistivity_times_mean_free_path_along_best_axis_1e-16_ohm_m2": 5.01, "resistivity_times_mean_free_path_along_worst_axis_1e-16_ohm_m2": 8.78}, "ground_state": {"method": "r²SCAN", "program": "dft", "energy_above_hull_meV_per_atom": 30, "magnetic_order": "none"}, "notes_on_the_results": {"notes": ["The plasma frequency is 7.51 eV along c, 7.04 along a and 6.15 along b, with a root mean square of 6.92. On their own k-mesh, these sums have 0.95 states per eV and atom at the Fermi level.", "The resistivity times λ is 5.01 × 10⁻¹⁶ Ω m² along c, 6.09 along a and 8.78 along b, with a harmonic mean of 6.28.", "The remaining notes are on the crystal's structure and ground state.", "Another structure of this formula, one from Alexandria in space group Immm, lies 22 meV per atom below the crystal."]}, "run_times": {"this_property": ["r²SCAN single point with band energies (8 atoms, 288 k-points, bands at 92 k-points): 22 s on 4 vCPUs (Intel Xeon).", "r²SCAN single point with band energies, 4 runs (8 atoms, 288 k-points): from 9 s (bands at 253 k-points) to 20 s (bands at 613 k-points) on 16 vCPUs (Intel Xeon), summing to 63 s.", "BoltzTraP2, band interpolation and Boltzmann transport, 3 runs (8 atoms, 11 bands): from 10 s (92 irreducible k-points) to 14 s (613 irreducible k-points) on 4 vCPUs (AMD EPYC), summing to 34 s.", "Together these used 21 vCPU-minutes."]}}